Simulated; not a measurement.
{"formula": "NaAg(CO3)2", "space_group": "R-3", "property": "Bader charges", "method": {"name": "r²SCAN, with Bader's analysis of the density", "program": "our DFT code", "known_error": "In our tests on over 100 crystals, our DFT code's and VASP's mean charges of an element differed by 0.01 e in the median, and by about 0.3 e at most, in perchlorates, where our DFT code's match a calculation with all the electrons."}, "notes": ["A Bader charge is not an oxidation state: in a salt it's usually smaller, and in an alloy it also counts how the atoms share the space.", "Our own script averages the atoms' charges, and gives any maximum of the density on a bond between two like atoms of a non-metal or metalloid to those atoms.", "The remaining notes are on the crystal's structure and ground state.", "r²SCAN can choose the wrong magnetic order, or give one to a crystal that really has none."], "caution": "The crystal's structure or ground state is in some doubt; see the notes after the results.", "values": {"mean_charges_e": {"Na": 0.9, "Ag": 1.3, "C": 2.38, "O": -1.16}, "mean_basin_volumes_Å3": {"Na": 8.1, "Ag": 13.7, "C": 3.1, "O": 14.1}}, "structure": {"cell": {"a": 4.87, "c": 16.443}, "sites": [["Na", "3a", 0, 0, 0], ["Ag", "3b", 0, 0, 0.5], ["C", "6c", 0, 0, 0.2417], ["O", "18f", 0.0027, 0.2644, 0.243]], "relaxed_in": "r²SCAN", "starting_structure": "a calculated one from the Alexandria database"}, "ground_state": {"method": "r²SCAN", "program": "our DFT code", "energy_above_hull_meV_per_atom": 29, "magnetic_order": "ferromagnetic", "kind_of_order_is_decided_in_this_method": false}, "notes_on_the_results": {"notes": ["The remaining notes are on the crystal's structure and ground state.", "The magnetic order is undecided, since the lowest states are too close to rank with confidence.", "Without a U, the gap in r²SCAN of a compound with moments on an open d shell can be several times too narrow."]}, "run_times": {"this_property": ["Our DFT code, r²SCAN single point with Bader charges (10 atoms, 8×8×8 k-mesh, spin-polarised): 24 s on 16 vCPUs (Intel Xeon)."]}}